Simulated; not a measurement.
{"formula": "Rb2Ag2HfTe4", "space_group": "C222", "property": "band gap", "method": {"name": "HSE06, without phonons or spin–orbit coupling, but for the values that name the coupling", "program": "dft", "known_error": "In our tests on nine compounds of Cu with an early transition metal, HSE06 was usually too wide, by 0.3 eV on average, and in two such oxides of Ag it was within 0.25."}, "notes": ["The change that spin–orbit coupling makes to the gap is from HSE06 made self-consistent with it.", "Coordinates of k are in the reciprocal axes of the conventional cell."], "values": {"band_gap_eV": 2.06, "gap_type": "indirect", "valence_top_at": "zone-boundary point k = (0, 0, 0.5)", "conduction_bottom_at": "zone-boundary point k = (0, 1, 0)", "least_direct_gap_eV": 2.33, "least_direct_gap_at": "zone-boundary point k = (0, 0, 0.5)", "band_gap_with_spin_orbit_eV": 2.04, "least_direct_gap_with_spin_orbit_eV": 2.29}, "structure": {"cell": {"a": 6.461, "b": 14.797, "c": 6.446}, "sites": [["Rb", "4k", 0.25, 0.25, 0.2566], ["Ag", "2a", 0, 0, 0], ["Ag", "2c", 0.5, 0, 0.5], ["Hf", "2b", 0, 0.5, 0], ["Te", "8l", 0.2414, 0.3896, 0.7592]], "relaxed_in": "r²SCAN+rVV10", "starting_structure": "a calculated one, made by putting other elements into a structure from the Materials Project or the Crystallography Open Database and relaxing it with the learned potential PET-OMat"}, "ground_state": {"method": "r²SCAN+rVV10", "program": "dft", "energy_above_hull_meV_per_atom": 0, "band_gap_eV": 1.67, "band_gap_with_spin_orbit_eV": 1.66, "magnetic_order": "none"}, "run_times": {"this_property": ["HSE06 single point with band energies, 2 runs (9 atoms): 11 s (3×3×3 k-mesh, bands at 2 k-points) and 21 s (36 k-points, bands at 4 k-points) on 16 vCPUs.", "HSE06+SOC single point with band energies (9 atoms, 3×3×3 k-mesh, bands at 2 k-points): 59 s on 32 vCPUs (AMD EPYC).", "Together these used 40 vCPU-minutes."]}}